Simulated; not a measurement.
{"film": "amorphous In–Ga oxide (In:Ga = 1:5)", "defect": "one added H", "method": "Plane-wave PAW DFT in VASP 6.6.1, with the potentials In_d, Ga_d_GW, Zn, O and H, at 450 eV, in a periodic amorphous cell of about 72 metal atoms, made self-consistent at the one k-point (¼, ¼, ¼). Each run begins with a rough one in PBEsol, which in a charged cell gives a BRMIX warning, as it starts from neutral atoms. Every run is a single point at a structure that r²SCAN relaxed in our DFT code, in a cell that a learned potential had quenched. A defect's structure is a minimum from a search about one site. It needn't be the lowest there, nor its charge the stable one. The cell has one defect for about 100 O, and a uniform background cancels any charge. Its O are matched to the perfect film's by the least movement, which also names any vacant site, and a distance from the defect is from the nearest of that site and its H. r²SCAN and LAK are meta-GGAs, and HSE06 is a screened hybrid. A shift is a core electron's binding energy, as XPS sees it, less its element's mean in the perfect cell. An initial-state shift has no hole, and is that of the depth of r²SCAN's 1s level, for the metals too. A shift with the hole comes from the cost in total energy of taking an electron from one atom's O 1s, In 3d, Ga 2p or Zn 2p shell and out of the cell, while the valence electrons relax, without spin, and the atoms and the other core electrons are held. That cost less the 1s level's depth is set against its mean over eight O, or two atoms of that metal, drawn at random from the perfect cell, and the difference is added to the initial-state shift. A defect's cell is aligned with the perfect one on the levels of the half of the atoms that lie furthest from the defect. The atoms described are any hydroxyl's O, the nearest metal to any H on metal and, where electrons are trapped, the nearby metal or pair of metals whose spheres gain most s electrons in r²SCAN. Beside an H, those must also match the metals that hold the electrons in our DFT code. If that leaves no O or no metal, the most changed one is added, which is that within 4 Å whose 1s level the defect moves most, up or down. In, Ga and Zn count as bonded to O within 2.65, 2.35 and 2.5 Å, and to H within 2.45, 2.2 and 2.25, and H to O within 1.3.", "film's_making": "The film is modelled by 8 cubic, periodic and stoichiometric cells of 180 atoms, with no surface and no hydrogen of their own. A learned potential cooled each from a melt, at 10 K/ps from 1,900 to 700 K, at no pressure. r²SCAN relaxed the cells to zero pressure, though a cube keeps a shear stress of about 1 GPa, and aged them: it put a vacancy (neutral, and +2) or a proton at each O, or a hydride beside each metal atom, relaxed, undid that and relaxed again, and kept any form that was over 0.04 eV lower with no O–O or metal–metal bond. A wider search can still find lower ones. A sputtered or ALD film isn't made so, and its structure may differ.", "known_errors": "An initial-state shift can have the wrong sign beside a defect: in our first 450 or so defects, r²SCAN's hole added 0.4 to 1.0 eV at a hydroxyl, and took 0.3 to 1.0 eV from a metal with trapped electrons, 0.2 ± 0.1 from a hydride's metal and 0.1 ± 0.2 from an O beside a vacancy. Beside a charged defect that was alone, with no free carriers, the shifts would be roughly 0.2 eV higher for each positive charge and lower for each negative one, which can be 100% of them, and that isn't added. The few drawn atoms leave the zero of the shifts with a hole unsure by about 0.04 eV, or 8% of a shift of 0.5 eV. In five defects' cells, a cutoff of 600 eV or four k-points moved r²SCAN's shifts by at most 0.01 eV, or 2% of their mean size. Between gases, such shifts were within about 5% of those of PySCF with all electrons, though each metal had only two or three gases. No larger cell was tried, and no second code has repeated a film.", "lab_check": "Against hydroxyls' measured O 1s shifts in eight crystalline hydroxides and oxyhydroxides, r²SCAN's were 14% (0.16 eV) off on average, mostly too small, which passes our bar of 25%. LAK's and HSE06's were 12% off. In amorphous InGaZnO₄, ZnGa₂O₄ and ZnAl₂O₄, seven separations of O 1s from a metal's line, less the same in that metal's own oxide, were 92% (0.23 eV) off in r²SCAN, which misses that bar, though the sources themselves scatter by 0.1 to 0.3 eV. The shifts of metal–metal bonds in GaSe and InSe had the right sign and were 33% too small, but are too few for a test. No shift at a vacancy or a hydride was checked.", "series": "XPS shifts: added H atoms in amorphous In–Ga oxide (In:Ga = 1:5)", "cell": {"name": "cell 2, site 125", "atoms_with_no_defect": "In12 Ga60 O108", "side_Å": 12.98, "film's_density_g/cm³": 5.5}, "charge": "−1", "hydrogen_is": "a hydroxyl", "atoms_within_4_Å_of_the_defect_or_described_below,_by_their_numbers_in_this_cell,_xyz_in_Å": "H 180: 0.00 0.00 0.00; O 153: -0.10 -0.58 0.76; O 144: -1.30 0.10 -1.91; Ga 35: 1.25 -1.96 0.57; Ga 68: -2.09 1.44 -0.90; O 112: 0.20 -2.49 -1.01; O 118: -2.03 1.54 0.95; In 1: -2.07 -1.50 0.99; Ga 29: -1.18 -1.72 -2.01; O 125: 2.60 -1.23 -0.45; O 127: 2.34 0.84 1.68; O 97: -0.91 2.93 -0.91; Ga 55: 2.30 2.54 0.94; O 135: -0.75 -2.62 2.30; Ga 69: -1.10 3.23 1.04; O 96: 1.91 -1.78 2.43; Ga 51: 1.83 -0.12 3.19; Ga 48: 3.70 0.00 0.34; O 86: 1.97 3.06 -0.93; Ga 52: -2.27 1.14 2.79; O 176: 0.70 3.44 1.54; O 122: -2.57 -2.59 -1.19; O 106: -2.42 -0.69 3.04; O 168: 0.10 -0.07 3.98; In 0: -4.45 -1.12 -0.38", "about_this_form": ["Its H is bonded as at charge +1, and metals nearby trap the two further electrons. Except in Ga-rich films with no In, such forms nearly always lie over their site's form at +1 in HSE06, even with the Fermi level at the conduction edge.", "The film doesn't go back once this defect is undone, so its changes include a lasting rearrangement."], "atoms": [{"line": "O 1s of atom 153", "is": "a hydroxyl's O", "neighbours_(and_how_many_O_each_metal_has)": "Ga at 1.94 Å (5 O), In at 2.18 Å (5 O); H at 0.965 Å", "from_the_defect_Å": 0.96, "in_the_perfect_film": "Ga at 1.91 Å (5 O), In at 2.00 Å (6 O), In at 2.09 Å (6 O)", "moved_from_there_Å": 3.04, "initial-state_shift_in_r²SCAN_eV": 0.31, "of_which_the_change_from_the_perfect_film_eV": 0.6, "shift_with_the_hole_eV": {"r²SCAN": 0.8, "LAK": 0.92, "HSE06": 0.79}}, {"line": "In 3d of atom 0", "is": "a metal with a share of the trapped electrons", "neighbours": "O at 2.09, 2.21, 2.27 and 2.51 Å; nearest metal In at 2.77 Å", "from_the_defect_Å": 4.6, "in_the_perfect_film": "O at 2.00, 2.02, 2.13, 2.22, 2.55 and 2.57 Å; nearest metal Ga at 3.17 Å", "moved_from_there_Å": 0.25, "s_electrons_gained_in_r²SCAN": 0.13, "initial-state_shift_in_r²SCAN_eV": 0.16, "of_which_the_change_from_the_perfect_film_eV": 0.1, "shift_with_the_hole_eV": {"r²SCAN": -0.42, "LAK": -0.42, "HSE06": -0.47}}, {"line": "In 3d of atom 1", "is": "a metal with a share of the trapped electrons", "neighbours": "O at 2.17, 2.18, 2.24, 2.34 and 2.48 Å; nearest metal In at 2.77 Å", "from_the_defect_Å": 2.74, "in_the_perfect_film": "O at 2.09, 2.10, 2.11, 2.17, 2.25 and 2.39 Å; nearest metal Ga at 2.92 Å", "moved_from_there_Å": 0.24, "s_electrons_gained_in_r²SCAN": 0.11, "initial-state_shift_in_r²SCAN_eV": 0.37, "of_which_the_change_from_the_perfect_film_eV": 0.5, "shift_with_the_hole_eV": {"r²SCAN": -0.2, "LAK": -0.19, "HSE06": -0.26}}], "other_atoms_within_4_Å": {"columns": "the atom (and its neighbours), its distance from the defect in Å, its initial-state shift in r²SCAN, and the change in that from the perfect film, in eV", "rows": ["O 144 (Ga3) 2.31 0.22 0.45", "Ga 35 (5 O, was 4 O) 2.39 -0.57 -0.31", "Ga 68 (4 O, was 5 O) 2.69 0.57 0.65", "O 112 (Ga3, was InGa2) 2.70 -0.47 -0.42", "O 118 (Ga3) 2.72 0.50 0.39", "Ga 29 (4 O) 2.90 -0.14 -0.02", "O 125 (Ga3) 2.91 -0.52 -0.33", "O 127 (Ga3) 3.00 -0.35 -0.13", "O 97 (Ga3) 3.20 0.43 0.34", "Ga 55 (5 O) 3.55 -0.16 -0.02", "O 135 (InGa3) 3.56 -0.45 -0.10", "Ga 69 (5 O, was 4 O) 3.57 0.28 0.24", "O 96 (Ga3) 3.57 -0.79 -0.49", "Ga 51 (4 O) 3.68 -0.44 -0.12", "Ga 48 (5 O) 3.72 -0.60 -0.23", "O 86 (Ga3) 3.76 0.34 0.01", "Ga 52 (4 O) 3.77 0.59 0.23", "O 176 (Ga3) 3.83 0.23 -0.01", "O 122 (In2Ga2) 3.84 -0.09 -0.11", "O 106 (In2Ga2) 3.95 0.34 0.16", "O 168 (Ga3) 3.98 -0.08 -0.06"]}, "initial-state_shifts_in_r²SCAN_of_the_cell's_107_O_other_than_a_hydroxyl's": {"mean_change_from_the_perfect_film_of_the_13_within_4_Å_eV": -0.02, "greatest_eV": {"here": 1.16, "at_the_same_sites_in_the_perfect_film": 1.13}, "number_over_+0.8_eV": {"here": 2, "at_the_same_sites_in_the_perfect_film": 2}}, "rough_addition_to_the_shifts_beside_the_defect_if_it_were_alone,_with_no_background_or_free_carriers,_as_a_point_charge_in_the_film's_calculated_static_permittivity_eV": -0.22, "mean_seconds_for_one_hole_on_16_vCPUs,_with_the_last_two_starting_from_r²SCAN's_orbitals": {"the start in PBEsol": 265, "r²SCAN": 400, "LAK": 501, "HSE06": 2797}, "run_times": ["r²SCAN ground state, with core levels and field gradients, in VASP, 2 runs (180 to 181 atoms): 622 to 843 s each on 16 vCPUs (AMD EPYC, Intel Xeon).", "single points with a core hole in r²SCAN, then LAK, then HSE06, in VASP, 3 runs (181 atoms): 3,435 to 4,795 s each on 16 vCPUs (AMD EPYC, Intel Xeon).", "LAK ground state, with core levels and field gradients, in VASP (181 atoms): 763 s on 16 vCPUs (Intel Xeon).", "HSE06 ground state, with core levels and field gradients, in VASP (181 atoms): 3,491 s on 16 vCPUs (Intel Xeon)."]}